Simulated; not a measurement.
{"formula": "Ba2Rh2Zn", "space_group": "Immm", "property": "relaxed structure and formation energy", "method": {"name": "r²SCAN", "program": "dft", "known_error": "On alloys and other crystals with few anions or none in our tests, it missed measured formation enthalpies by 0.05 eV per atom and volumes by 1.5% on average. Its competing phases and elements may have used any of our builds. Put on one zero, their energies agreed within 0.13 meV per atom in nine of ten, but about one magnetic run in fifty ended in another state."}, "notes": ["A learned potential took the relaxation's first steps, and DFT finished it. No distortion of lower symmetry was looked for, except any that an order of spins or orbitals brings, so the crystal may be unstable against one.", "The hull is built from a list of measured and predicted phases of these elements, in the same method. Most of those were relaxed by a learned potential and then loosely by DFT, which in a few left the potential's cell as it was.", "In our tests the cohesive energies of 22 transition metals missed by 0.4 eV per atom on average, and a compound carries its elements' errors in proportion.", "The states at the Fermi level are averaged over about 0.1 eV.", "The formation energy is relative to bcc Ba, fcc Rh and hcp Zn."], "values": {"formation_energy_eV_per_atom": -0.317, "energy_above_hull_meV_per_atom": 18, "cohesive_energy_eV_per_atom": 3.6, "band_gap_eV": 0.0, "states_at_fermi_level_per_eV_per_atom": 0.37, "unenhanced_sommerfeld_coefficient_mJ_per_K2_per_mol_of_atoms": 0.87, "density_g_per_cm3": 7.35, "volume_Å3_per_atom": 24.67, "magnetic_order": "none", "dimensions_of_bonding": 3, "is_polar": false, "nearest_neighbours_Å": {"Rh–Zn": 2.55, "Ba–Rh": 3.24}, "neighbours": {"Ba": "6 Rh (4 at 3.24 and 2 at 3.28 Å), 4 Zn (2 at 3.56 and 2 at 3.63 Å) and 5 Ba (1 at 3.68 and 4 at 3.87 Å)", "Rh": "2 Zn at 2.55 Å (112° apart), 2 Rh at 2.85 and 3.25 Å and 6 Ba (4 at 3.24 and 2 at 3.28 Å)", "Zn": "4 Rh at 2.55 Å and 8 Ba (4 at 3.56 and 4 at 3.63 Å) [icosahedron]"}, "lowest_mixture_of_other_formulas": [{"formula": "BaRh2Zn", "space_group": "R-3m", "share_of_atoms": 0.509, "formation_energy_eV_per_atom": -0.356, "structure_is_from": "Alexandria"}, {"formula": "Ba3Rh", "space_group": "C2/m", "share_of_atoms": 0.291, "formation_energy_eV_per_atom": -0.224, "structure_is_by_analogy": true}, {"formula": "Ba3Rh4Zn4", "space_group": "I-43m", "share_of_atoms": 0.2, "formation_energy_eV_per_atom": -0.416, "structure_is_from": "OQMD"}], "energy_above_that_mixture_meV_per_atom": 12}, "structure": {"cell": {"a": 4.222, "b": 6.101, "c": 9.578}, "sites": [["Ba", "4i", 0, 0, 0.3079], ["Rh", "4g", 0, 0.2339, 0], ["Zn", "2b", 0, 0.5, 0.5]], "relaxed_in": "r²SCAN", "before_relaxation": {"source": "a calculated one from the Open Quantum Materials Database", "space_group": "Immm", "cell": {"a": 4.307, "b": 6.097, "c": 9.725}, "sites": [["Ba", "4i", 0, 0, 0.3077], ["Rh", "4g", 0, 0.2353, 0], ["Zn", "2b", 0, 0.5, 0.5]]}}, "notes_on_the_results": {"notes": ["The crystal lies 18 meV per atom above another structure of this formula, one from Alexandria in space group R-3m. That structure has a formation energy of −0.336 eV per atom and 33.2 Å³ per atom, and is listed with 5 atoms in its primitive cell. On its own mesh of k-points, that structure's gap is zero in r²SCAN.", "No lower state came from starting with parallel spins."]}, "run_times": {"relaxation_and_ground_state": ["The learned potential PET-MAD, first guess at the structure, which DFT may not use (5 atoms): 11 s on 4 vCPUs (AMD EPYC).", "r²SCAN single point, 5 runs (5 atoms): from 6 s (80 k-points, spin-polarised) to 17 s (768 k-points) on 4 vCPUs, summing to 50 s.", "r²SCAN relaxation (5 atoms, 320 k-points, 6 steps): 25 s on 4 vCPUs (AMD EPYC).", "r²SCAN single point with band energies (5 atoms, 432 k-points, bands at 299 k-points): 27 s on 4 vCPUs (AMD EPYC).", "Together these used 7.5 vCPU-minutes."]}}